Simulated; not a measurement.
{"material": "amorphous SiO₂/largely crystalline HfO₂ with an oxide layer of 50% Ga and 50% V", "family": "dipole layers between amorphous silica and largely crystalline hafnia", "design": {"dopant": "V", "codopant": "Ga", "share": 50}, "added_cations_1e14_per_cm2": {"Ga": 3.63, "V": 3.63}, "method": "Learned potentials made this structure. NEP89 quenched the two films, and PET-MAD relaxed them, and then, with every mass set to 25 u, melted the middle of the stack at 5000 K, held it at 3200 K for 4.5 ps, cooled it to 1400 K in 9 ps and then to 100 K, and relaxed it. r²SCAN at 500 eV (PAW, Γ point, dipole correction) then relaxed it for up to 12 steps, towards 0.12 eV/Å. Atoms tagged 0 stayed where the potentials put them, and those tagged 2 moved as one body. The undoped stacks' and crystalline oxides' values were calculated beforehand in the DFT code, with the same PAW files. A threshold shift is the vacuum step of a blank, which is the same stack with a layer of HfO₂, less this stack's.", "check_against_measurements": "This method missed its check: for six elements, differences between mean shifts were 0.32 V off, where 0.25 was allowed and predicting no change gives 0.44. That supports a large change's direction, and not its size. The other quantities are unchecked. No measured shift was compared for Ga. No measured shift was compared for V.", "limits": "There is no silicon channel, gate metal or fixed charge, and the layer was put at the interface by hand. The potentials have no explicit long-range electrostatics. PET-MAD's energies favour large dipoles more than r²SCAN's do, so it probably exaggerates differences between layers. The slab's free faces can set its gap. The melt's height is fixed by an assumed volume for each oxide, which the added thickness mostly repeats.", "note": "This is one small glass. Its step scatters from glass to glass by 0.6 to 1.2 V, depending on the layer, so only the mean of many is a prediction. A state's shares are as the DFT code divides it among the atoms, and another division would give other shares.", "zero_of_the_shifts": "The blank only adds HfO₂ to HfO₂, which should shift nothing, yet its vacuum step lies 0.26 ± 0.05 V from that of the stack with no layer, for an unknown cause. So the zero of these shifts is unsure by about that much, and those from the blank were mostly more negative than the measured ones. This layer's mean shift is negative from the blank and positive from the stack with no layer, so the calculation doesn't show which way it moves a threshold.", "threshold_shift_of_all_cells_V": {"mean": -0.063, "standard_error": 0.073, "cells": 124, "mean_from_the_stack_with_no_layer": 0.216}, "r2SCAN": {"vacuum_step_hafnia_less_silica_eV": -2.122, "slab_gap_eV": 1.629, "highest_filled_state_shares": {"O": 0.95, "Si": 0.0, "Hf": 0.04, "Ga": 0.0, "V": 0.0}, "lowest_empty_state_shares": {"O": 0.24, "Si": 0.0, "Hf": 0.03, "Ga": 0.0, "V": 0.73}, "threshold_shift_V": 0.832, "largest_force_left_eV_per_angstrom": 0.081, "dopants": {"Ga": {"effective_coordination_number": 3.81, "oxygen_bond_angstrom": 1.853, "share_of_its_oxygens_on_Si": 0.29, "share_of_its_oxygens_on_Hf": 0.36}, "V": {"effective_coordination_number": 3.97, "oxygen_bond_angstrom": 1.743, "share_of_its_oxygens_on_Si": 0.11, "share_of_its_oxygens_on_Hf": 0.53}}, "Si_O_Si_bridges": 44, "oxygens_on_one_Si": 8, "O_O_bonds": 0}, "structure_from_the_learned_potentials": {"cell_angstrom": [10.5, 10.5, 29.0], "elements": "O Si O Si O O O Si Si Si Si O O O O O O O Si O O O O O O O O Si Si O O O Si Si Si Si O O O O O Si O Si Si O O Si O O O Si Si Si O O Si O O O O O O O O O O Si Si O O Si O O O Hf Hf O O O O Hf Hf O O Hf O O O Hf Hf O Hf O O O O O O Hf Hf Hf O Hf Hf O O O O O O O O O Hf Hf Hf O O O O Hf Hf O O O Hf O O Hf O Hf Hf O Hf O O O O Hf O O O O O O O Ga O O O O O Ga V O O O V O Ga V O O Ga O V O", "tags": "000111001000100001110011001000101100001100001110000111111100111110111110122111221122221221111121112222111211111111122221222222111121212122122222111111111111111111111111", "positions_angstrom": [[5.39, 8.342, 5.68], [2.246, 3.444, 5.764], [2.34, 6.485, 7.748], [2.535, 8.958, 11.201], [9.036, 5.092, 10.462], [5.906, 7.791, 13.099], [1.194, 2.421, 5.047], [0.856, 8.887, 6.263], [8.968, 4.016, 9.246], [4.861, 2.137, 6.379], [2.404, 6.354, 6.119], [0.125, 1.775, 7.372], [9.626, 9.185, 10.222], [1.341, 10.381, 5.825], [5.27, 7.155, 7.996], [6.27, 3.005, 6.391], [5.158, 4.375, 8.239], [4.091, 3.638, 10.413], [1.698, 1.279, 11.022], [4.927, 6.087, 11.244], [3.773, 2.955, 5.472], [7.704, 4.504, 8.275], [9.308, 9.54, 12.916], [3.331, 4.588, 12.678], [3.962, 6.274, 5.75], [1.108, 8.76, 7.86], [2.615, 8.164, 9.791], [6.443, 4.4, 7.244], [5.823, 9.786, 6.294], [7.312, 9.922, 5.705], [7.495, 0.116, 10.125], [1.628, 7.661, 5.524], [4.598, 4.561, 11.69], [7.482, 1.7, 10.395], [0.986, 2.712, 8.352], [5.941, 8.342, 8.852], [6.418, 5.698, 6.252], [5.719, 9.681, 7.923], [2.78, 0.061, 11.03], [1.085, 8.779, 11.881], [4.353, 1.982, 7.93], [0.433, 1.247, 5.868], [5.031, 0.62, 5.821], [8.786, 10.09, 6.258], [10.261, 9.671, 11.634], [5.464, 8.438, 10.394], [3.604, 8.269, 12.178], [1.553, 7.498, 8.762], [9.752, 8.802, 5.995], [9.444, 0.815, 5.406], [1.853, 4.984, 5.429], [1.861, 3.972, 12.44], [10.449, 5.814, 10.924], [5.017, 7.618, 11.737], [0.231, 0.708, 11.413], [2.056, 2.395, 12.116], [5.905, 8.481, 14.583], [7.748, 1.905, 11.958], [0.121, 3.906, 8.999], [8.699, 10.322, 7.873], [7.566, 8.212, 8.943], [5.868, 4.045, 12.504], [0.401, 6.139, 15.593], [0.425, 6.754, 9.663], [1.695, 1.884, 9.527], [2.088, 3.343, 7.363], [1.152, 4.752, 11.208], [8.388, 9.575, 9.274], [4.859, 3.031, 9.113], [6.12, 2.304, 9.797], [8.663, 2.472, 9.599], [5.295, 6.881, 6.394], [8.51, 6.452, 17.934], [7.667, 0.619, 23.949], [7.339, 9.369, 22.136], [4.596, 6.023, 19.801], [7.143, 4.03, 18.478], [0.59, 7.65, 20.346], [10.108, 0.624, 23.898], [4.81, 9.376, 21.94], [5.07, 10.476, 17.904], [1.941, 4.195, 18.773], [0.977, 4.119, 22.425], [2.416, 4.118, 23.951], [4.857, 7.624, 23.898], [8.813, 5.869, 23.525], [7.404, 2.324, 14.749], [7.667, 4.119, 23.953], [2.09, 2.369, 22.137], [7.027, 0.674, 18.575], [9.66, 5.96, 19.863], [5.955, 0.593, 20.272], [3.675, 9.499, 16.764], [0.807, 0.665, 20.114], [2.417, 0.618, 23.951], [3.032, 2.411, 18.574], [2.579, 9.576, 18.669], [3.406, 0.714, 20.172], [7.339, 2.37, 22.138], [3.562, 5.868, 23.526], [3.562, 9.368, 23.525], [6.227, 4.121, 22.426], [0.634, 4.09, 20.311], [6.689, 7.508, 17.723], [9.454, 9.107, 19.791], [2.089, 9.369, 22.136], [3.474, 4.275, 20.112], [5.858, 7.706, 20.215], [2.277, 7.776, 16.673], [7.862, 4.285, 16.581], [8.663, 4.182, 19.812], [5.981, 4.12, 20.306], [8.698, 0.518, 19.959], [0.662, 2.365, 18.323], [4.596, 2.512, 19.891], [0.976, 0.619, 22.425], [8.813, 2.37, 23.526], [10.108, 4.124, 23.895], [10.062, 2.376, 21.941], [10.466, 8.518, 18.074], [7.668, 7.619, 23.95], [0.977, 7.619, 22.423], [8.812, 9.369, 23.525], [2.417, 7.618, 23.949], [10.061, 9.378, 21.939], [10.06, 5.878, 21.939], [4.535, 9.302, 19.785], [3.299, 7.613, 20.184], [8.522, 7.522, 20.317], [1.849, 7.594, 18.74], [2.089, 5.868, 22.136], [9.721, 2.32, 19.765], [6.226, 7.619, 22.425], [8.322, 2.233, 18.246], [6.226, 0.619, 22.424], [1.957, 4.068, 16.669], [7.34, 5.868, 22.139], [10.108, 7.624, 23.896], [5.847, 2.495, 18.308], [3.562, 2.368, 23.527], [4.812, 2.375, 21.942], [4.857, 4.123, 23.898], [4.858, 0.621, 23.897], [4.81, 5.878, 21.941], [10.106, 2.676, 15.711], [9.066, 7.944, 15.343], [1.003, 4.18, 13.773], [10.293, 5.526, 13.868], [7.666, 9.253, 18.305], [0.585, 5.896, 18.368], [7.012, 9.681, 14.598], [8.691, 4.42, 13.949], [3.036, 5.88, 18.182], [1.208, 2.325, 16.485], [8.772, 9.478, 14.608], [6.341, 7.486, 15.805], [10.11, 6.498, 12.362], [2.158, 0.732, 16.883], [2.168, 5.94, 16.22], [4.668, 8.104, 17.976], [7.285, 3.195, 13.066], [8.578, 3.358, 15.379], [9.419, 0.08, 15.555], [3.181, 5.907, 15.052], [9.84, 7.208, 16.843], [4.489, 9.166, 15.032], [2.122, 0.862, 18.94], [5.929, 5.687, 18.273]]}, "structure_after_r2SCAN": {"cell_angstrom": [10.5, 10.5, 29.0], "elements": "O Si O Si O O O Si Si Si Si O O O O O O O Si O O O O O O O O Si Si O O O Si Si Si Si O O O O O Si O Si Si O O Si O O O Si Si Si O O Si O O O O O O O O O O Si Si O O Si O O O Hf Hf O O O O Hf Hf O O Hf O O O Hf Hf O Hf O O O O O O Hf Hf Hf O Hf Hf O O O O O O O O O Hf Hf Hf O O O O Hf Hf O O O Hf O O Hf O Hf Hf O Hf O O O O Hf O O O O O O O Ga O O O O O Ga V O O O V O Ga V O O Ga O V O", "tags": "000111001000100001110011001000101100001100001110000111111100111110111110122111221122221221111121112222111211111111122221222222111121212122122222111111111111111111111111", "positions_angstrom": [[5.39, 8.342, 5.68], [2.246, 3.444, 5.764], [2.34, 6.485, 7.748], [2.448, 8.985, 11.233], [8.996, 5.062, 10.44], [5.799, 7.812, 13.085], [1.194, 2.421, 5.047], [0.856, 8.887, 6.263], [8.964, 3.996, 9.219], [4.861, 2.137, 6.379], [2.404, 6.354, 6.119], [0.125, 1.775, 7.372], [9.637, 9.179, 10.168], [1.341, 10.381, 5.825], [5.27, 7.155, 7.996], [6.27, 3.005, 6.391], [5.158, 4.375, 8.239], [3.981, 3.653, 10.36], [1.631, 1.297, 11.023], [4.757, 6.128, 11.203], [3.773, 2.955, 5.472], [7.704, 4.504, 8.275], [9.102, 9.581, 12.776], [3.214, 4.595, 12.668], [3.962, 6.274, 5.75], [1.108, 8.76, 7.86], [2.553, 8.173, 9.838], [6.443, 4.4, 7.244], [5.823, 9.786, 6.294], [7.312, 9.922, 5.705], [7.474, 0.108, 10.105], [1.628, 7.661, 5.524], [4.446, 4.597, 11.631], [7.455, 1.693, 10.354], [0.986, 2.712, 8.352], [5.941, 8.342, 8.852], [6.418, 5.698, 6.252], [5.719, 9.681, 7.923], [2.707, 0.08, 11.066], [1.005, 8.825, 11.942], [4.353, 1.982, 7.93], [0.433, 1.247, 5.868], [5.031, 0.62, 5.821], [8.786, 10.09, 6.258], [10.184, 9.694, 11.597], [5.43, 8.449, 10.385], [3.534, 8.312, 12.19], [1.553, 7.498, 8.762], [9.752, 8.802, 5.995], [9.444, 0.815, 5.406], [1.853, 4.984, 5.429], [1.744, 3.985, 12.433], [10.389, 5.828, 10.869], [4.926, 7.644, 11.71], [0.156, 0.73, 11.388], [1.956, 2.409, 12.13], [5.683, 8.566, 14.531], [7.743, 1.912, 11.917], [0.121, 3.906, 8.999], [8.699, 10.322, 7.873], [7.559, 8.201, 8.952], [5.734, 4.097, 12.413], [0.025, 6.125, 15.488], [0.386, 6.749, 9.614], [1.685, 1.887, 9.53], [2.088, 3.343, 7.363], [1.089, 4.777, 11.186], [8.374, 9.571, 9.256], [4.824, 3.039, 9.107], [6.07, 2.323, 9.838], [8.635, 2.452, 9.548], [5.295, 6.881, 6.394], [8.091, 6.507, 17.76], [7.108, 0.636, 23.774], [6.78, 9.386, 21.961], [4.076, 6.022, 19.622], [6.626, 4.027, 18.293], [0.06, 7.675, 20.172], [9.548, 0.641, 23.723], [4.251, 9.392, 21.765], [4.576, 10.483, 17.785], [1.429, 4.202, 18.621], [0.417, 4.136, 22.25], [1.857, 4.134, 23.776], [4.298, 7.64, 23.723], [8.253, 5.886, 23.35], [7.064, 2.381, 14.63], [7.108, 4.136, 23.778], [1.53, 2.386, 21.962], [6.52, 0.697, 18.425], [9.144, 5.989, 19.674], [5.419, 0.633, 20.115], [3.235, 9.483, 16.576], [0.268, 0.642, 19.917], [1.858, 0.635, 23.776], [2.54, 2.399, 18.403], [2.094, 9.592, 18.495], [2.863, 0.718, 20.026], [6.78, 2.387, 21.963], [3.002, 5.885, 23.351], [3.003, 9.384, 23.35], [5.667, 4.137, 22.251], [0.093, 4.08, 20.134], [6.256, 7.542, 17.708], [8.943, 9.155, 19.617], [1.53, 9.386, 21.961], [2.95, 4.273, 19.941], [5.343, 7.723, 20.034], [1.84, 7.795, 16.515], [7.444, 4.362, 16.455], [8.137, 4.209, 19.621], [5.449, 4.112, 20.132], [8.158, 0.568, 19.84], [0.19, 2.342, 18.158], [4.088, 2.501, 19.717], [0.416, 0.636, 22.25], [8.254, 2.386, 23.351], [9.548, 4.141, 23.72], [9.502, 2.393, 21.766], [9.992, 8.544, 17.901], [7.108, 7.636, 23.775], [0.417, 7.636, 22.248], [8.253, 9.386, 23.35], [1.857, 7.634, 23.774], [9.501, 9.395, 21.764], [9.501, 5.895, 21.764], [4.001, 9.323, 19.619], [2.781, 7.617, 20.014], [7.994, 7.554, 20.106], [1.343, 7.619, 18.574], [1.53, 5.884, 21.961], [9.204, 2.341, 19.585], [5.667, 7.636, 22.25], [7.829, 2.238, 18.058], [5.666, 0.635, 22.249], [1.548, 4.059, 16.539], [6.78, 5.885, 21.964], [9.548, 7.641, 23.721], [5.337, 2.504, 18.129], [3.002, 2.385, 23.352], [4.252, 2.392, 21.767], [4.298, 4.14, 23.723], [4.298, 0.637, 23.722], [4.251, 5.894, 21.766], [9.7, 2.732, 15.611], [8.768, 7.998, 15.116], [0.815, 4.177, 13.726], [10.061, 5.494, 13.75], [7.22, 9.312, 18.178], [0.121, 5.895, 18.229], [6.765, 9.799, 14.533], [8.433, 4.458, 13.827], [2.568, 5.89, 18.018], [0.806, 2.328, 16.321], [8.527, 9.558, 14.447], [6.078, 7.599, 15.781], [10.012, 6.531, 12.285], [1.716, 0.729, 16.726], [1.788, 5.939, 16.112], [4.198, 8.119, 17.818], [7.138, 3.222, 12.904], [8.197, 3.431, 15.274], [9.268, 0.111, 15.384], [2.85, 5.907, 14.985], [9.402, 7.234, 16.649], [4.228, 9.207, 14.933], [1.614, 0.87, 18.755], [5.465, 5.705, 18.144]]}, "run_times": ["melt and quench of 2 cells with the learned potential PET-MAD, 64 runs (168 atoms): 2,579 to 6,578 s each on 4 vCPUs (AMD EPYC, Intel Xeon).", "r²SCAN relaxation, 128 runs (168 atoms): 126 to 1,663 s each on 16 vCPUs (AMD EPYC, Intel Xeon).", "HSE06 single point, 4 runs (168 atoms): 616 to 1,709 s each on 16 vCPUs (AMD EPYC, Intel Xeon)."]}